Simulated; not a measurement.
{"formula": "Cs2PaTe3O12", "space_group": "R-3m", "property": "orbital make-up of the electronic states", "method": {"name": "r²SCAN, with Löwdin's projections of the states", "program": "our DFT code", "known_error": "In our tests on 61 crystals, our DFT code and VASP agreed within 0.05 eV on a centre and 1 point on a share nine times in ten, but another choice of orbitals often changes a share by 10 to 60% of itself, and typically moves a centre by 0.1 eV, or by 0.3 for an early metal's d and 0.7 for a metal's p."}, "notes": ["Our DFT code projects the states on free atoms' orbitals, made orthogonal by Löwdin's method, and our own script averages over energy, so counts and shares are approximate.", "A shell's centre is the mean energy of the middle 80% of its filled states, over all its element's atoms, and its marks are the means around their 10% and 90% points. Its count includes its share of the bonds, so a formally empty shell has one too.", "What a shell has below the lowest energy that is counted, as in the 2s bands of N, O and F, is left out, so its count can be short.", "Energies are from the Fermi level, and states are counted down to −12 eV, or −17 for Cs 5p and Te 5s. A shell may have gaps between its marks, so its centre is a mean and needn't be a level. Weight in a distant band can pull a mark far out, and the centre too.", "In reality the 5f states of Pa are much changed by spin–orbit coupling and by correlation, which are left out, so their figures are only a rough guide.", "Densities of states are of both spins, and are converged to about 5%, except beside narrow peaks and in dips. Those at the Fermi level are averaged over about 0.1 eV, so beside a steep edge they take in its tail.", "The empty d shell of Cs isn't projected on, though those of Ca, Sr and Ba are. So the other atoms' figures take in part of that weight, and can read up to about a fifth higher than they would beside one of those three.", "The rest of the states lies in shells that aren't named, such as most elements' outer s, or in no orbital, as between the atoms. Most metals' empty p shells aren't projected on, so their neighbours' counts and shares take in part of that weight.", "The d shell of Pa is wide enough to take in part of the neighbours' states, so its weight in the filled states and at the Fermi level can be too high.", "These states are calculated without spin–orbit coupling, which would split Cs 5p and Te 5p.", "The remaining notes are on the crystal's structure and ground state.", "Few compounds of Pa have been made, so a missing competing phase is likelier than usual."], "caution": "The crystal's structure or ground state is in some doubt; see the notes after the results.", "structure": {"cell": {"a": 7.38, "c": 19.116}, "sites": [["Cs", "6c", 0, 0, 0.3817], ["Pa", "3a", 0, 0, 0], ["Te", "9d", 0.5, 0, 0.5], ["O", "18h", 0.1295, 0.8705, 0.1833], ["O", "18h", 0.1366, 0.8634, 0.9328]], "relaxed_in": "r²SCAN", "starting_structure": "a calculated one from the Alexandria database"}, "values": {"filled_shells": {"Cs 5p": {"electrons_per_atom": 6.0, "centre_eV": -8.6, "lower_mark_eV": -8.8, "upper_mark_eV": -8.0}, "Pa 6d": {"electrons_per_atom": 1.6, "centre_eV": -5.49, "lower_mark_eV": -8.1, "upper_mark_eV": -3.6}, "Pa 5f": {"electrons_per_atom": 1.5, "centre_eV": -4.05, "lower_mark_eV": -6.5, "upper_mark_eV": -1.8}, "Te 5s": {"electrons_per_atom": 0.8, "centre_eV": -11.06, "lower_mark_eV": -13.4, "upper_mark_eV": -2.0}, "Te 5p": {"electrons_per_atom": 1.2, "centre_eV": -7.78, "lower_mark_eV": -9.7, "upper_mark_eV": -5.5}, "O 2p": {"electrons_per_atom": 4.8, "centre_eV": -4.56, "lower_mark_eV": -7.8, "upper_mark_eV": -3.1}}, "states_at_the_fermi_level_per_eV_per_atom": 0.082, "mean_states_per_eV_per_atom_in_ranges_from_the_fermi_level": {"−1.5 to 0 eV": 0.037, "−0.3 to 0 eV": 0.083, "0 to 0.3 eV": 0.091, "0 to 1.5 eV": 0.19}, "shares_at_the_fermi_level_percent": {"O 2p": 38, "Te 5s": 30, "Pa 5f": 13, "Te 5p": 3, "Pa 6d": 3, "the rest": 13}, "states_at_the_fermi_level_per_eV_per_atom_of_its_element": {"Pa 6d": 0.045, "Pa 5f": 0.19, "Te 5s": 0.15, "Te 5p": 0.016, "O 2p": 0.047}}, "ground_state": {"method": "r²SCAN", "program": "our DFT code", "energy_above_hull_meV_per_atom": 13, "magnetic_order": "none"}, "notes_on_the_results": {"notes": ["Within 1.5 eV of the Fermi level the density of states, per eV and atom and averaged over about 0.1 eV, is highest (0.73) at +1.35 eV. It stays above half of that from +1.23 to +1.48 eV. Unaveraged, it is under 0.002, as in a gap or a very light band, from about −2.47 to −0.67 eV.", "The remaining notes are on the crystal's structure and ground state.", "The ground state's Fermi level lies about 0.7 eV above a gap of about 1.8 eV, with 1 electron between them for every 18 atoms.", "By the formula's charges, its Te has a partly filled s shell, so in the real crystal those ions may split into two valences and open a gap. In our tests BaBiO₃, SrBiO₃ and BiO₂ were metals with one Bi site, but had gaps in lower forms with two."]}, "run_times": {"this_property": ["Our DFT code, r²SCAN single point with density of states (18 atoms, 6×6×6 k-mesh, 11×11×11 k-mesh for the density of states): 17 s on 16 vCPUs (AMD EPYC)."]}}